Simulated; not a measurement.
{"formula": "Ni2PdTe4", "space_group": "Fd-3m", "property": "plasma frequency and Fermi velocity", "method": {"name": "r²SCAN", "program": "The DFT code and BoltzTraP2 26.3.1", "known_error": "In our tests on 28 metals, its plasma frequencies missed the measured ones by 13% in the median and were mostly too high, most of all in the magnets Fe and FeSn, at 1.7 and 2.6 times the measured."}, "notes": ["BoltzTraP2 interpolated the bands from 72 irreducible k-points. The sums over the Fermi surface are at 300 K, without spin–orbit coupling. The plasma frequency is Drude's, unscreened. All electrons are taken to have one mean free path λ, which isn't calculated. Correlations that make electrons heavier are left out.", "These are the figures of the magnetic order that is given, and can change much with that order."], "caution": "The crystal's structure or ground state is in some doubt; see the notes after the results.", "values": {"plasma_frequency_eV": 3.63, "rms_fermi_velocity_1e5_m_per_s": 4.73, "resistivity_times_mean_free_path_1e-16_ohm_m2": 19.8, "spin_polarisation_of_current_percent": 13}, "structure": {"origin_choice": 2, "cell": {"a": 10.877}, "sites": [["Ni", "16c", 0, 0, 0], ["Pd", "8b", 0.375, 0.375, 0.375], ["Te", "32e", 0.237, 0.237, 0.237]], "relaxed_in": "r²SCAN", "starting_structure": "a calculated one from the Alexandria database"}, "ground_state": {"method": "r²SCAN", "program": "dft", "energy_above_hull_meV_per_atom": 0, "magnetic_order": "ferromagnetic"}, "notes_on_the_results": {"notes": ["The mean plasma frequency is 2.73 eV for the majority spin and 2.39 eV for the minority spin, which add in squares. In these sums the two spins have 0.30 and 0.22 states per eV and atom, with root-mean-square velocities of 4.69 and 4.78 × 10⁵ m/s. With one relaxation time, the current's spin polarisation is 13%, in favour of the majority spin.", "The remaining notes are on the crystal's structure and ground state.", "DFT often gives a metal weak moments that the real one lacks, so this one's may not be real."]}, "run_times": {"this_property": ["r²SCAN single point with band energies, 5 runs (14 atoms, 7×7×7 k-mesh, spin-polarised): from 16 s (bands at 35 k-points) to 59 s (bands at 320 k-points) on 16 vCPUs (AMD EPYC), summing to 2.6 min.", "BoltzTraP2, band interpolation and Boltzmann transport, 3 runs (14 atoms, 15 bands): from 8 s (16 irreducible k-points) to 8 s (72 irreducible k-points) on 4 vCPUs (Intel Xeon), summing to 24 s.", "Together these used 44 vCPU-minutes."]}}